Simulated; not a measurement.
{"property": "how strain changes a hop's barrier", "host": "zircon-type ZrSiO4", "formula": "ZrSiO4", "defect": "an interstitial Hf", "symbol": "Hf_i", "method": "Plane-wave PAW DFT, in a supercell of 180 sites with one k-point away from Γ, Gaussian smearing of 0.01 eV and no symmetry, at 0 K and without vibrations, dispersion or spin–orbit coupling. The starts are the lowest form and the highest saddle of the lowest path for long-range travel that a search with elastic bands had found in r²SCAN, without strain and with an older build. r²SCAN relaxed the atoms to 0.005 eV/Å without strain, and to 0.01 at each strain of the series. The saddle, to twice those forces, came from a minimum-mode search that tested its curvature and order once but not its ends, and was mostly followed by relaxations across that mode and our own Newton steps along it. HSE06 and PBEsol each moved the atoms again, without strain. Each method has its own lattice and elastic constants, and its cutoff's middle is 570 eV in r²SCAN, 510 eV in HSE06 and 510 eV in PBEsol. Each relaxed cell was searched for lower electronic states. A strained one starts from the unstrained structure and magnetic order, so another form may come lower under strain. Dipoles come from the stress less the perfect supercell's, averaged over the defect's own symmetry. Charged formation energies have Kumagai and Oba's correction, with r²SCAN's static permittivity and its slope in the strain. Their dipoles take the band edge's own slope, in place of the program's estimated offset. A barrier is a plain difference of energies.", "known_error": "This kind missed its check against measurements. The main methods missed five measured migration volumes, all small, by 93% of their mean size on average. Only one was in a host with a gap, germanium, where r²SCAN has the right sign but over twice the size. No saddle's anisotropy was checked. A migration volume can depend on the supercell's size, mostly in oxides and Ge. In r²SCAN a larger supercell changed 13 of 77 migration volumes by over 10% and 0.5 Å³, with a median of 19% among those. Ten of them were among the 32 in oxides, and two among the five in Ge.", "definitions": "Strain and stress are positive in tension. The conventional cell's a lies along x and its b in the plane of x and y, and tensors are listed as xx, yy, zz, yz, xz and xy. The elastic dipole is minus the formation energy's slope in the strain, with the atoms' chemical potentials fixed. The relaxation volume is that energy's slope in the pressure, where 1 Å³ is 6.24 meV/GPa. It's the crystal's change of volume at a fixed number of sites. An atom's listed neighbours are only its nearest, and may leave out bonds that are over about a tenth longer. A charged defect's values depend on where its electrons go, and have the Fermi level tied to the valence band's top unless they name the conduction band. Where a strain splits either edge, dipoles and slopes take its mean. The barrier is the saddle's energy over the lowest form's, which needn't lie beside it, and leaves out the defect's formation. The migration dipole is the saddle's less the mean over the lowest form's orientations, and a positive migration volume means that pressure raises the barrier. Under biaxial strain the crystal is a film on the named plane with a free face, and under uniaxial stress a bar along the named direction with free sides, both by linear elasticity. Slopes are for the printed orientation under each equivalent plane or direction. The series takes at each sign the one that lowers the energy most, as if the defect could turn, and does so for the form and the saddle separately, so it gives the easiest copy of this hop, which needn't be enough for long-range travel. The barrier's slopes hold only while a strain splits the lowest form's orientations by less than kT.", "notes": ["The search for this path had a higher r²SCAN barrier in a larger supercell, so the barrier here, and any rate from it, probably depends on the cell's size.", "This charge needn't be the stable one at a given Fermi level.", "The series changes the barrier by more than the margin at which the search met another path's top. No such rival was strained, so at the larger strains this needn't be the barrier to travel.", "Without strain, one such path runs only along one line, or any equivalent one, and the search found none as low that spreads further.", "At a biaxial strain of +2% in r²SCAN, the lowest form may have changed its form, as an atom moved 0.34 Å."], "host_crystal": {"space_group": "I4_1/amd", "a_b_c_Å": {"r²SCAN": [6.623, 6.623, 5.988], "HSE06": [6.616, 6.616, 5.966], "PBEsol": [6.616, 6.616, 5.976]}, "volume_per_atom_Å3": {"r²SCAN": 10.94, "HSE06": 10.88, "PBEsol": 10.9}, "bulk_modulus_GPa": {"r²SCAN": 223, "HSE06": 223, "PBEsol": 217}, "elastic_constants_in_r²SCAN_GPa": {"C11": 417, "C12": 66, "C13": 154, "C33": 480, "C44": 110, "C66": 49}, "band_gap_eV": {"r²SCAN": 5.24, "HSE06": 6.49, "PBEsol": 4.7}, "gap_under_pressure_meV_per_GPa": {"r²SCAN": 27.6, "HSE06": 27.5, "PBEsol": 25.8}}, "lowest_form": {"charge": 4, "net_spin_μB": 0, "structure_in_r²SCAN": {"point_group_within_0.1_Å": "1", "in_words": "One Hf lies between the sites, with 2 O at 1.90 Å, 3 O at 2.15 to 2.17 Å, 1 O at 2.46 Å and 1 Si at 2.71 Å. One Si lies between the sites, with 4 O at 1.58 to 1.68 Å. A site of Si, which in the perfect crystal has 4 neighbours at a mean 1.62 Å, is empty, with 1 O at 1.57 Å and 3 O at 1.72 to 1.93 Å from its middle. The host's other largest moves are O by 0.49 Å, O by 0.46 Å, O by 0.44 Å and O by 0.44 Å.", "nearest_atoms_Å": ["Si 1.12 1.25 0.13", "Hf -0.97 -1.20 -0.24", "O 1.01 0.06 -0.94", "O 0.00 1.23 1.26", "O 2.73 1.15 0.61", "O 1.06 2.84 -0.42", "O -0.05 -1.38 1.41", "O -1.51 0.35 -1.20", "O -1.30 -3.32 -0.28", "O -0.19 -1.99 -2.08", "O -3.00 -1.21 0.52", "Si -0.05 -3.48 -1.37"]}, "Bader_charges_and_volumes_in_r²SCAN": "Hf +2.62 e and 10.1 Å³; Si +3.31 e and 2.7 Å³; the perfect host's O -1.52 e and 13.3 Å³; the perfect host's Si +3.32 e and 2.8 Å³; the perfect host's Zr +2.77 e and 9.6 Å³", "elastic_dipole_eV": {"r²SCAN": [18.4, 28.1, 34.7, -1.7, 3.3, -3.5], "HSE06": [18.1, 28.0, 37.4, -1.6, 3.4, -3.5], "PBEsol": [15.9, 25.0, 34.3, -1.4, 3.1, -3.6]}, "relaxation_volume_Å3": {"r²SCAN": 18.4, "HSE06": 18.6, "PBEsol": 17.3}, "relaxation_volume_with_the_Fermi_level_at_the_conduction_band_Å3": {"r²SCAN": 36.1, "HSE06": 36.3, "PBEsol": 33.9}}, "saddle": {"charge": 4, "net_spin_μB": 0, "structure_in_r²SCAN": {"point_group_within_0.1_Å": "2", "in_words": "One Hf lies between the sites, with 4 O at 1.98 to 2.03 Å, 2 O at 2.23 to 2.24 Å, 1 Si at 2.68 Å and 1 Zr at 2.84 Å. The host's other largest moves are Zr by 0.54 Å, O by 0.34 Å, O by 0.33 Å and Zr by 0.32 Å.", "nearest_atoms_Å": ["Hf 0.00 0.00 0.00", "O 1.85 -0.57 0.41", "O -0.58 1.85 -0.43", "O -1.78 -0.47 0.87", "O -0.46 -1.77 -0.89", "O 0.45 1.37 1.71", "O 1.36 0.45 -1.72", "Si -1.89 -1.90 -0.01", "Zr 2.00 2.02 -0.01", "Zr 1.81 -1.91 -1.60"]}, "Bader_charges_and_volumes_in_r²SCAN": "Hf +2.59 e and 9.5 Å³", "elastic_dipole_eV": {"r²SCAN": [33.3, 33.3, 15.0, -2.0, 2.0, -3.0], "HSE06": [33.9, 33.9, 16.4, -2.2, 2.2, -3.1], "PBEsol": [29.8, 29.8, 16.3, -2.1, 2.1, -2.8]}, "relaxation_volume_Å3": {"r²SCAN": 21.1, "HSE06": 21.8, "PBEsol": 19.9}, "relaxation_volume_with_the_Fermi_level_at_the_conduction_band_Å3": {"r²SCAN": 38.8, "HSE06": 39.4, "PBEsol": 36.4}}, "hop": {"largest_moves_between_its_ends": "Hf by (-0.1, 0.1, -1.6) Å", "barrier_eV": {"r²SCAN": 1.05, "HSE06": 1.08, "PBEsol": 1.01}, "migration_dipole_eV": {"r²SCAN": [10.0, 10.0, -19.9, -2.0, 2.0, -3.0], "HSE06": [10.7, 10.7, -21.1, -2.2, 2.2, -3.1], "PBEsol": [9.2, 9.2, -18.1, -2.1, 2.1, -2.8]}, "migration_volume_Å3": {"r²SCAN": 2.6, "HSE06": 3.1, "PBEsol": 2.5}, "slopes_of_the_barrier": {"meV_per_%_of_biaxial_strain": {"(0 0 1)": {"r²SCAN": -327, "HSE06": -348, "PBEsol": -300}}, "meV_per_%_of_strain_under_uniaxial_stress": {"[1 0 0], [0 1 0]": {"r²SCAN": -156, "HSE06": -166, "PBEsol": -142}}}, "classical_rates_with_an_assumed_prefactor_of_1e13_per_s": {"at_400_°C": {"log10_of_hops_per_s": {"r²SCAN": 5.2, "HSE06": 4.9, "PBEsol": 5.4}, "factor_at_1_GPa_of_pressure": {"r²SCAN": 0.75, "HSE06": 0.72, "PBEsol": 0.76}, "range_of_the_methods_in_decades": 0.5}}}, "agreement_of_the_methods": "Each of the defect's volumes and slopes has 3 methods. Of the 7 that aren't close to zero, they agree on every sign, and their range is a median 9% of the largest size.", "series_in_r²SCAN": {"hydrostatic_pressure": {"volume_change_%": [-1.5, 0.0, 1.5], "pressure_GPa": [3.48, 0.0, -3.21], "lowest_form": {"mean_distance_from_Hf_to_its_2_nearest_O_Å": [1.899, 1.903, 1.908]}, "saddle": {"mean_distance_from_Hf_to_its_4_nearest_O_Å": [2.007, 2.009, 2.012]}, "barrier_eV": [1.098, 1.046, 0.988]}, "biaxial_strain_on_(0 0 1)": {"strain_%": [-2.0, -1.0, 0.0, 1.0, 2.0], "stress_GPa": [-8.51, -4.05, 0.0, 3.64, 6.89], "volume_change_per_unit_strain": 1.36, "lowest_form": {"mean_distance_from_Hf_to_its_2_nearest_O_Å": [1.903, 1.903, 1.903, 1.903, 1.907]}, "saddle": {"mean_distance_from_Hf_to_its_4_nearest_O_Å": [2.003, 2.005, 2.009, 2.018, 2.03]}, "barrier_eV": [1.644, 1.359, 1.046, 0.709, 0.376]}, "uniaxial_stress_along_[1 0 0]_unless_another_is_named": {"strain_%": [-1.0, 0.0, 1.0], "stress_GPa": [-3.81, 0.0, 3.53], "volume_change_per_unit_strain": 0.65, "lowest_form": {"direction": ["[1 0 0]", null, "[0 1 0]"], "mean_distance_from_Hf_to_its_2_nearest_O_Å": [1.904, 1.903, 1.904]}, "saddle": {"mean_distance_from_Hf_to_its_4_nearest_O_Å": [2.007, 2.009, 2.013]}, "barrier_eV": [1.236, 1.046, 0.933]}}, "run_times": ["r²SCAN relaxation and search for lower states of the perfect supercell, in the DFT code (180 atoms): 416 s on 8 vCPUs (AMD EPYC).", "r²SCAN relaxation and search for lower states, in the DFT code (181 atoms): 407 s on 8 vCPUs (AMD EPYC 9755).", "r²SCAN relaxations and searches for lower states under strain of the perfect supercell, in the DFT code, 4 runs (180 atoms): 612 to 976 s each on 8 vCPUs (AMD EPYC).", "r²SCAN relaxations and searches for lower states under strain, in the DFT code (181 atoms): 2,622 s on 8 vCPUs (AMD EPYC 9755).", "r²SCAN saddle search and search for lower states, in the DFT code (181 atoms): 1,177 s on 8 vCPUs (AMD EPYC 9755).", "r²SCAN saddle searches and searches for lower states under strain, in the DFT code (181 atoms): 2,664 s on 8 vCPUs (AMD EPYC 9755).", "HSE06 relaxation and search for lower states of the perfect supercell, in the DFT code (180 atoms): 40 s on one H100.", "HSE06 relaxation and search for lower states, in the DFT code (181 atoms): 50 s on one H100.", "HSE06 saddle search and search for lower states, in the DFT code (181 atoms): 37 s on one H100.", "PBEsol relaxation and search for lower states of the perfect supercell, in the DFT code (180 atoms): 130 s on 8 vCPUs (AMD EPYC).", "PBEsol relaxation and search for lower states, in the DFT code (181 atoms): 164 s on 8 vCPUs (AMD EPYC 9755).", "PBEsol saddle search and search for lower states, in the DFT code (181 atoms): 197 s on 8 vCPUs (AMD EPYC 9755)."]}